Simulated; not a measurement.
{"formula": "BaPtCd2", "space_group": "Cmcm", "property": "surface energy and work function", "of": {"face": "(0 0 1)", "termination": "Cd, with BaPt at 1.60 Å beneath it as cut"}, "method": {"name": "r²SCAN on a slab", "program": "dft", "known_error": "In our r²SCAN tests, work functions were 0.2 eV too low on average and up to 0.7 (37 faces of 16 crystals), and five elements' mean surface energies within 21% of measurement; compounds' are untested."}, "notes": ["The surface stress is rough: in our test on one face of a metal, it went from 0.8 to 1.9 N/m with the mesh and the thickness.", "The cut breaks 15.8 Ba–Cd (3.58 Å), 7.9 Cd–Cd (3.16 Å) and 7.9 Pt–Cd (2.87 Å) bonds per nm², for the two new faces together.", "The slab is bare and stoichiometric. A learned potential (PET-OMat) chose its cut and starting positions, from which r²SCAN relaxed it. A reconstruction may have been missed, and no other thickness was tried.", "The values leave out spin–orbit coupling."], "structure": {"cell": {"a": 4.492, "b": 11.242, "c": 8.28}, "sites": [["Ba", "4c", 0, 0.0582, 0.25], ["Pt", "4c", 0, 0.7793, 0.25], ["Cd", "8f", 0, 0.34, 0.0563]], "relaxed_in": "r²SCAN", "starting_structure": "a calculated one from the Materials Project", "slab": {"atoms": 16, "thickness_A": 16.6, "surface_cell": {"a": 4.49, "b": 6.05, "gamma": 68.2}}}, "values": {"surface_energy_J_per_m2": 0.68, "work_function_eV": 3.51, "tensile_surface_stress_averaged_over_directions_N_per_m": 0.3, "outer_atoms_move_out_from_slab_middle_A": {"Cd": -0.14}}, "ground_state": {"method": "r²SCAN", "program": "dft", "energy_above_hull_meV_per_atom": 0, "magnetic_order": "none"}, "run_times": {"this_property": ["The learned potential PET-OMat, first guess at the structure, which DFT may not use (8 atoms): 14 s on 4 vCPUs (AMD EPYC).", "The learned potential PET-OMat, screening and relaxations of candidate slabs, 3 runs (at most 112 atoms): from 30 s (1 face) to 3.0 min (13 faces) on 16 vCPUs (AMD EPYC), summing to 4.2 min.", "r²SCAN relaxation in a fixed cell, 3 runs (cell with vacuum): from 32 s (16 atoms, 81 k-points, 4 steps) to 45 s (40 atoms, 20 k-points, 5 steps) on 16 vCPUs (AMD EPYC), summing to 1.9 min.", "r²SCAN single point, 6 runs: from 17 s (8 atoms, 1,352 k-points) to 58 s (8 atoms, 1,015 k-points) on 16 vCPUs, summing to 3.4 min.", "Together these used 2.5 vCPU-hours.", "These runs were for 3 cuts of its faces together."]}}